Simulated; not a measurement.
{"formula": "LaRhF7", "space_group": "P2_1/c", "property": "refractive index and optical absorption", "method": {"name": "r²SCAN by independent particles, moved to HSE06's gap, without excitons, local fields, phonons or spin–orbit coupling", "program": "dft", "known_error": "We have no test on magnets, and in our tests on 54 other crystals with direct gaps over 1.2 eV, it missed the refractive index measured below the gap by 3% on average."}, "notes": ["The onsets share the error of HSE06's gap. In our one test on a magnet of a 4d or 5d metal HSE06's gap was about 2 eV wider than the measured one, and in 44 magnetic insulators of 3d metals it missed by 0.7 eV on average.", "Coordinates of k are in the reciprocal axes of the conventional cell.", "The remaining notes are on the crystal's structure and ground state.", "r²SCAN can choose the wrong magnetic order, or give one to a crystal that really has none."], "caution": "Some of these results are doubtful; see the notes after them.", "values": {"refractive_index_at_long_wavelengths": 1.65, "electronic_permittivity": 2.74, "refractive_index_at_589_nm": 1.74, "refractive_index_at_589_nm_by_polarisation": {"at 28° from c": 1.67, "along b": 1.72, "at 57° from a": 1.82}, "birefringence_at_long_wavelengths": 0.063, "birefringence_at_589_nm": 0.15, "abbe_number": null, "onset_of_direct_absorption_at_1_per_μm_eV": 2.39, "onset_above_band_gap_eV": 0.0, "onset_of_direct_absorption_at_10_per_μm_eV": 2.43, "direct_absorption_at_589_nm_per_μm": 0, "efficiency_of_an_ideal_solar_cell_0.5_μm_thick_by_direct_absorption_percent": 7.6}, "structure": {"cell": {"a": 9.253, "b": 5.559, "c": 12.476, "beta": 118.54}, "sites": [["La", "4e", 0.1912, 0.246, 0.2663], ["Rh", "4e", 0.2727, 0.7452, 0.0429], ["F", "4e", 0.0403, 0.7421, 0.9522], ["F", "4e", 0.04, 0.6075, 0.7313], ["F", "4e", 0.2585, 0.5587, 0.1696], ["F", "4e", 0.2689, 0.0299, 0.125], ["F", "4e", 0.2809, 0.0431, 0.4638], ["F", "4e", 0.29, 0.5647, 0.4185], ["F", "4e", 0.4944, 0.2335, 0.3647]], "relaxed_in": "r²SCAN", "starting_structure": "a guess, made by putting other elements into another crystal's structure, and relaxing or resizing it with learned potentials"}, "ground_state": {"method": "r²SCAN", "program": "dft", "energy_above_hull_meV_per_atom": 0, "magnetic_order": "antiferromagnetic"}, "notes_on_the_results": {"notes": ["Every transition is moved up by 1.82 eV, which makes the least direct gap 2.39 eV, as in HSE06. That is also its band gap.", "The transition across r²SCAN's least direct gap, at the zone-boundary point k = (0.5, 0.5, 0), is forbidden or nearly so: its Kane energy 2|p|²/m is under 0.01 eV. No transition at that point up to 3.0 eV higher has a mean Kane energy of 1 eV. But absorption is strong just above that gap, so the transition across the least direct gap doesn't describe the edge.", "Some polarisation reaches 1 per μm at 2.39 eV, and at 2.74 eV all of them do, a spread of 0.35 eV. The first polarisation lies at 49° from c and the last nearly perpendicular to the ab plane, 26° apart. In between, the strongest absorption falls back to 0.26 per μm, at 2.65 eV.", "Up to 9 eV, the mean ε₂, smoothed by 0.1 eV, has peaks of 0.26 at 3.5 eV, 1.9 at 5.4 eV and 2.6 at 7.6 eV.", "The mean index doesn't rise from 656 nm to 486, where it is 1.71 and 1.43, so it has no Abbe number.", "Sunlight (AM1.5G) offers 7.7 mA/cm² above the band gap of 2.39 eV, of which a film 500 nm thick on a mirror, with no reflection at its front, absorbs 4.0. With only the radiative loss of a perfect absorber with that gap, a film's efficiency would be 7.6%. That is as uncertain as the absorption near the edge.", "The shift exceeds the gap that it corrects, so the strength of the absorption near the edge is uncertain. Where that absorption is strong, the index is uncertain too, even at long wavelengths. In a magnet one shift for all transitions is crude, and those within an ion's own shell, which colour many such crystals, are missing. r²SCAN misplaces the f levels of La, so the transitions from or to them are unreliable.", "The remaining notes are on the crystal's structure and ground state.", "Without a U, the gap in r²SCAN of a compound with moments on an open d shell can be several times too narrow.", "The ground state leaves out spin–orbit coupling, which is strong on Rh, and can change or remove the moments, and with them the order and any gap."]}, "run_times": {"this_property": ["HSE06 single point with band energies (36 atoms, 12 k-points, bands at 6 k-points, spin-polarised): 1.8 min on 16 vCPUs (AMD EPYC).", "r²SCAN single point with independent-particle optics (36 atoms, 72 k-points, 338 bands, k·p interpolation between the k-points, spin-polarised): 3.4 min on 16 vCPUs (AMD EPYC).", "r²SCAN single point with independent-particle optics (36 atoms, 72 k-points, 1 k-point for the optics, 115 empty bands, spin-polarised): 2.7 min on 16 vCPUs (AMD EPYC).", "Together these used 2.1 vCPU-hours."]}}